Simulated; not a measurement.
{"formula": "BeTe", "space_group": "P6_3mc", "property": "Seebeck coefficient against doping and temperature", "of": {"carriers": "holes"}, "method": {"name": "Boltzmann equation at a constant relaxation time, on r²SCAN's bands with spin–orbit coupling", "program": "The DFT code and BoltzTraP2 26.3.1", "known_error": "In our only tests with gaps over 1 eV in r²SCAN, on three oxides and TiCoSb, whose gaps reach 2.2 eV, it fell short of all 14 measured coefficients, typically by a third."}, "notes": ["BoltzTraP2 interpolated the bands from 313 k-points that symmetry leaves distinct, and misses further points near the edges by about 1 meV.", "Each mass is that of one parabolic band with as many holes and the same conductivity or Seebeck coefficient.", "The values without an axis are for grains of all orientations side by side.", "While one sign of carrier conducts, the coefficient depends on how the relaxation time changes with energy, and not on its length. The second set of values has scattering in proportion to the density of states, which in doped crystals missed measurements by more, nearly always falling short, and sometimes had the wrong sign.", "Doping only moves the Fermi level in the static crystal's bands, which is crude at 10²¹ per cm³. Phonon drag and polarons are left out, and whether the crystal can be so doped or so heated isn't calculated.", "The remaining notes are on the crystal's structure and ground state.", "The gap in r²SCAN is typically 20 to 30% too narrow, by our tests.", "With spin–orbit coupling a gap in r²SCAN is usually too narrow, so it needn't be nearer the real one than the gap without."], "caution": "Some of these results are doubtful; see the notes after them.", "values": {"net_doping_per_cm3": [1e+18, 1e+19, 1e+20, 1e+21], "seebeck_coefficient_microvolt_per_K": {"300 K": [373, 190, 84, null], "600 K": [497, 305, 151, 47], "900 K": [573, 378, 201, 70]}, "seebeck_coefficient_with_scattering_by_density_of_states_microvolt_per_K": {"300 K": [306, 126, 34, null], "600 K": [409, 218, 80, 19], "900 K": [480, 286, 124, 30]}, "seebeck_coefficient_by_axis_microvolt_per_K": {"a": {"300 K": [368, 184, 77, null], "600 K": [486, 294, 142, 47], "900 K": [562, 367, 194, 70]}, "c": {"300 K": [400, 219, 105, null], "600 K": [536, 343, 172, 47], "900 K": [602, 406, 218, 70]}}, "conductivity_over_relaxation_time_1e18_per_ohm_m_s": {"300 K": [0.069, 0.65, 5.2, null], "600 K": [0.058, 0.57, 5.2, 44], "900 K": [0.053, 0.53, 5.0, 43]}, "conductivity_over_relaxation_time_by_axis_1e18_per_ohm_m_s": {"a": {"300 K": [0.086, 0.8, 5.7, null], "600 K": [0.068, 0.66, 5.6, 45], "900 K": [0.059, 0.58, 5.3, 44]}, "c": {"300 K": [0.035, 0.35, 4.2, null], "600 K": [0.039, 0.4, 4.4, 44], "900 K": [0.042, 0.43, 4.5, 43]}}, "fermi_level_below_the_valence_band_top_eV": {"300 K": [-0.05, 0.02, 0.15, null], "600 K": [-0.16, -0.03, 0.13, 0.5], "900 K": [-0.3, -0.12, 0.09, 0.48]}, "conductivity_mass_in_electron_masses": {"300 K": [0.41, 0.43, 0.54, null], "600 K": [0.48, 0.49, 0.55, 0.64], "900 K": [0.53, 0.53, 0.56, 0.65]}, "seebeck_mass_in_electron_masses": {"300 K": [0.39, 0.41, 0.64, null], "600 K": [0.51, 0.53, 0.66, 0.8], "900 K": [0.62, 0.63, 0.69, 0.8]}, "highest_power_factor_over_relaxation_time_1e10_W_per_m_K2_s": {"300 K": 4.1, "600 K": 13, "900 K": 25}, "doping_at_that_power_factor_per_cm3": {"300 K": 2e+20, "600 K": 3e+20, "900 K": 4e+20}, "seebeck_coefficient_at_that_power_factor_microvolt_per_K": {"300 K": 66, "600 K": 103, "900 K": 121}, "with_a_coefficient_of_at_least_100_microvolt_per_K": {"highest_power_factor_over_relaxation_time_1e10_W_per_m_K2_s": {"300 K": 3.1}, "doping_at_that_power_factor_per_cm3": {"300 K": 6e+19}, "seebeck_coefficient_at_that_power_factor_microvolt_per_K": {"300 K": 100}}, "gap_of_these_bands_eV": 2.28}, "structure": {"cell": {"a": 3.987, "c": 6.582}, "sites": [["Be", "2b", "1/3", "2/3", 0], ["Te", "2b", "1/3", "2/3", 0.3736]], "relaxed_in": "r²SCAN", "starting_structure": "a calculated one from the Materials Project"}, "ground_state": {"method": "r²SCAN", "program": "dft", "energy_above_hull_meV_per_atom": 6, "magnetic_order": "none"}, "notes_on_the_results": {"notes": ["The bands have a gap of 2.28 eV, against a gap of 2.57 eV without spin–orbit coupling.", "Within 0.3 eV of their top, the valence bands have maxima at Γ (one valley) and at Γ (one valley, 0.13 eV lower).", "A null Seebeck coefficient at one doping is where the Fermi level would lie over 0.5 eV beyond the gap, which wasn't calculated.", "The highest power factor is sought among the dopings of 10¹⁷ to 10²¹ per cm³ that give the coefficient the carriers' own sign, and leave the Fermi level within 0.5 eV of the gap. At 300 K its coefficient is under 100 μV/K in size, so the carriers' own conduction of heat would leave a poor thermoelectric.", "The remaining notes are on the crystal's structure and ground state.", "The crystal lies 6 meV per atom above another structure of this formula, one from the Materials Project in space group F-43m."]}, "run_times": {"this_property": ["r²SCAN+SOC single point with band energies (4 atoms, 144 k-points, bands at 56 k-points): 11 s on 4 vCPUs (AMD EPYC).", "r²SCAN+SOC single point with band energies, 2 runs (4 atoms, 144 k-points): 7 s (bands at 133 k-points) and 8 s (bands at 164 k-points) on 16 vCPUs (AMD EPYC).", "BoltzTraP2, band interpolation and Boltzmann transport (4 atoms, 10 bands, 313 irreducible k-points): 10 s on 4 vCPUs (Intel Xeon).", "BoltzTraP2, band interpolation and search for valleys (4 atoms, 10 bands, 313 irreducible k-points): 6 s on 4 vCPUs (Intel Xeon).", "Together these used 5.8 vCPU-minutes."]}}